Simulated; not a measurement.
{"series": "Capture at the levels of Sn_Si in β-Si₃N₄", "what_changes": "the charge", "about": "These values are gathered from the members' own records, and the series may have further members that aren't given here. A pair of members is compared in the methods that have both. The methods disagree on it if two put it in opposite orders, each by more than any stated margin, and it's otherwise too close to tell if one is within that margin. Signs are counted likewise. A percentage is null where the mean size is within the margin. Agreement between methods doesn't show that they're right.", "quantities": [{"quantity": "the level above the valence band, in eV", "methods_and_checks": ["DFT, in supercells of 120 to 224 sites, with the screened hybrid HSE06, r²SCAN with 1/ε∞ of exact exchange (DD-r²SCAN), the middle-range hybrid HISS and plain r²SCAN. Each has its own band edges and its own curves, along the line between the two charges' minima. A small v is a vacancy. HSE06's levels passed their lab check, missing 55 measured ones, mostly in Si, Ge and GaN, by 0.13 eV on average (10% of the gap), while HISS's and r²SCAN's failed it. HSE06's differences within a host missed by 0.14 eV, nearly their own mean size, its only three in oxides were about 0.4 eV too shallow, and no gate oxide or silicon nitride was checked."], "members": [{"member": "(0/-1)", "note": "-1 is never the stable charge.", "HSE06": 5.21, "DD-r²SCAN": 5.8, "HISS": 5.93, "r²SCAN": 4.45}, {"member": "(-1/-2)", "note": "-1 is never the stable charge. Its own record has further notes. In Sn_Si(-2), Sn has left its site.", "HSE06": 3.32, "DD-r²SCAN": 3.99, "HISS": 4.01, "r²SCAN": 2.63}], "agreement": {"margin": 0.03, "all methods": {"on_each_member's_sign": {"disagree": 0}, "on_each_pair's_order": {"disagree": 0}}, "DD-r²SCAN against HSE06": {"on_each_member's_sign": {"disagree": 0}, "on_each_pair's_order": {"disagree": 0}, "mean_difference": 0.63, "mean_absolute_difference_as_percent_of_the_mean_size": 14.8, "mean_absolute_difference_in_changes_between_members_as_percent_of_their_mean_size": 4.2}, "HISS against HSE06": {"on_each_member's_sign": {"disagree": 0}, "on_each_pair's_order": {"disagree": 0}, "mean_difference": 0.705, "mean_absolute_difference_as_percent_of_the_mean_size": 16.5, "mean_absolute_difference_in_changes_between_members_as_percent_of_their_mean_size": 1.6}, "r²SCAN against HSE06": {"on_each_member's_sign": {"disagree": 0}, "on_each_pair's_order": {"disagree": 0}, "mean_difference": -0.725, "mean_absolute_difference_as_percent_of_the_mean_size": 17.0, "mean_absolute_difference_in_changes_between_members_as_percent_of_their_mean_size": 3.7}}}, {"quantity": "the mean of the two charges' relaxation energies, in eV", "methods_and_checks": ["DFT, in supercells of 120 to 224 sites, with the screened hybrid HSE06, r²SCAN with 1/ε∞ of exact exchange (DD-r²SCAN), the middle-range hybrid HISS and plain r²SCAN. Each has its own band edges and its own curves, along the line between the two charges' minima. A small v is a vacancy. These missed their lab check: 20 in HSE06, mostly in GaN, were too large by 0.17 eV on average (53% of their mean), as an offset and not a factor, though changes within a host were good to 28%."], "members": [{"member": "(0/-1)", "note": "-1 is never the stable charge. In r²SCAN the relaxation energy of Sn_Si(-1) is from a calculated point that the curves leave out, where the carrier has partly spread.", "HSE06": 1.35, "DD-r²SCAN": 1.46, "HISS": 1.46, "r²SCAN": 1.33}, {"member": "(-1/-2)", "note": "-1 is never the stable charge. Its own record has further notes. In Sn_Si(-2), Sn has left its site.", "DD-r²SCAN": 2.08, "HISS": 2.16, "r²SCAN": 1.9}]}, {"quantity": "the classical barrier to capturing an electron, in eV, where the level is in the gap and the curves give one under 2.5", "methods_and_checks": ["DFT, in supercells of 120 to 224 sites, with the screened hybrid HSE06, r²SCAN with 1/ε∞ of exact exchange (DD-r²SCAN), the middle-range hybrid HISS and plain r²SCAN. Each has its own band edges and its own curves, along the line between the two charges' minima. A small v is a vacancy. These missed their lab check: half of 16 in HSE06 were 0.12 to 2.3 eV where the measured activation energy is under 0.09, so a high one doesn't show that the real capture is slow."], "members": [{"member": "(0/-1)", "note": "-1 is never the stable charge. r²SCAN's rests on an extended curve.", "DD-r²SCAN": 0.0}, {"member": "(-1/-2)", "note": "-1 is never the stable charge. Its own record has further notes. In Sn_Si(-2), Sn has left its site.", "HSE06": 0.07, "DD-r²SCAN": 0.01, "HISS": 0.05, "r²SCAN": 0.09}]}, {"quantity": "the classical barrier to capturing a hole, in eV, where the level is in the gap and the curves give one under 2.5", "methods_and_checks": ["DFT, in supercells of 120 to 224 sites, with the screened hybrid HSE06, r²SCAN with 1/ε∞ of exact exchange (DD-r²SCAN), the middle-range hybrid HISS and plain r²SCAN. Each has its own band edges and its own curves, along the line between the two charges' minima. A small v is a vacancy. These missed their lab check: half of 16 in HSE06 were 0.12 to 2.3 eV where the measured activation energy is under 0.09, so a high one doesn't show that the real capture is slow."], "members": [{"member": "(0/-1)", "note": "-1 is never the stable charge. HSE06's is over 2.5."}, {"member": "(-1/-2)", "note": "-1 is never the stable charge. Its own record has further notes. In Sn_Si(-2), Sn has left its site. HSE06's is not found, as too few points count."}]}]}